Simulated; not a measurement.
{"series": "Ions by the loss of Cl from CClBrIₙ, in the gas", "what_changes": "the number of I ligands, n", "about": "These values are gathered from the members' own records, and the series may have further members that aren't given here. A pair of members is compared in the methods that have both. The methods disagree on it if two put it in opposite orders, each by more than any stated margin, and it's otherwise too close to tell if one is within that margin. Signs are counted likewise. A percentage is null where the mean size is within the margin. Agreement between methods doesn't show that they're right.", "quantities": [{"quantity": "the threshold at 0 K of dissociative attachment, with the electron on what is lost, in eV", "methods_and_checks": ["A threshold is the least energy that an electron has to bring for the parts at rest, with no barrier or resonance calculated, and a negative one means that the step gives out energy. Single points in PySCF, in a triple-zeta basis with diffuse functions (quadruple zeta for CCSD(T)), on ωB97X-D3(BJ) structures, with a shared spin–orbit shift and, unless the value is vertical, zero-point energy. A member may never have been made. Each ion has the lowest form that any start reached. Other isomers weren't searched for, and may lie lower. Thresholds of attachment aren't checked against measurements."], "members": [{"member": "e⁻ + CClBr → CBr + Cl⁻", "ωB97M-V": -0.16, "PBE0-D3(BJ)": -0.09, "r²SCAN-D4": -0.15, "B2GP-PLYP-D3(BJ)": -0.22, "CCSD(T)": -0.19}, {"member": "e⁻ + CClBrI → CBrI + Cl⁻", "ωB97M-V": -0.5, "PBE0-D3(BJ)": -0.28, "r²SCAN-D4": -0.41, "B2GP-PLYP-D3(BJ)": -0.45, "CCSD(T)": -0.6}, {"member": "e⁻ + CClBrI2 → CBrI2 + Cl⁻", "ωB97M-V": -0.7, "PBE0-D3(BJ)": -0.78, "r²SCAN-D4": -0.93, "B2GP-PLYP-D3(BJ)": -0.71, "CCSD(T)": -0.72}], "agreement": {"margin": 0.05, "all methods": {"on_each_member's_sign": {"agree": 3, "disagree": 0}, "on_each_pair's_order": {"agree": 3, "disagree": 0}}, "PBE0-D3(BJ) against ωB97M-V": {"on_each_member's_sign": {"agree": 3, "disagree": 0}, "on_each_pair's_order": {"agree": 3, "disagree": 0}, "mean_difference": 0.07, "mean_absolute_difference_as_percent_of_the_mean_size": 27.2, "mean_absolute_difference_in_changes_between_members_as_percent_of_their_mean_size": 55.6}, "r²SCAN-D4 against ωB97M-V": {"on_each_member's_sign": {"agree": 3, "disagree": 0}, "on_each_pair's_order": {"agree": 3, "disagree": 0}, "mean_difference": -0.0433, "mean_absolute_difference_as_percent_of_the_mean_size": 24.3, "mean_absolute_difference_in_changes_between_members_as_percent_of_their_mean_size": 59.3}, "B2GP-PLYP-D3(BJ) against ωB97M-V": {"on_each_member's_sign": {"agree": 3, "disagree": 0}, "on_each_pair's_order": {"agree": 3, "disagree": 0}, "mean_difference": -0.00667, "mean_absolute_difference_as_percent_of_the_mean_size": 8.8, "mean_absolute_difference_in_changes_between_members_as_percent_of_their_mean_size": 20.4}, "CCSD(T) against ωB97M-V": {"on_each_member's_sign": {"agree": 3, "disagree": 0}, "on_each_pair's_order": {"agree": 3, "disagree": 0}, "mean_difference": -0.05, "mean_absolute_difference_as_percent_of_the_mean_size": 11.0, "mean_absolute_difference_in_changes_between_members_as_percent_of_their_mean_size": 14.8}}}, {"quantity": "the threshold at 0 K of dissociative ionisation, in eV", "methods_and_checks": ["A threshold is the least energy that an electron has to bring for the parts at rest, with no barrier or resonance calculated, and a negative one means that the step gives out energy. Single points in PySCF, in a triple-zeta basis with diffuse functions (quadruple zeta for CCSD(T)), on ωB97X-D3(BJ) structures, with a shared spin–orbit shift and, unless the value is vertical, zero-point energy. A member may never have been made. Each ion has the lowest form that any start reached. Other isomers weren't searched for, and may lie lower. The check that follows covers only the members that are marked as within it. On 16 measured thresholds of dissociative ionisation (of halomethanes, three hydrides and three carbonyls), ωB97M-V is off by a mean of 0.25 eV (2.1%), which passes the limit of 3% that was set beforehand, as do its trends."], "members": [{"member": "e⁻ + CClBr → CBr⁺ + Cl + 2 e⁻", "note": "It's within the check.", "ωB97M-V": 12.11, "PBE0-D3(BJ)": 12.34, "r²SCAN-D4": 12.36, "B2GP-PLYP-D3(BJ)": 12.01, "CCSD(T)": 11.96}, {"member": "e⁻ + CClBrI → CBrI⁺ + Cl + 2 e⁻", "ωB97M-V": 11.55, "PBE0-D3(BJ)": 11.53, "r²SCAN-D4": 11.41, "B2GP-PLYP-D3(BJ)": 11.36, "CCSD(T)": 11.39}, {"member": "e⁻ + CClBrI2 → CBrI2⁺ + Cl + 2 e⁻", "note": "It's within the check.", "ωB97M-V": 10.48, "PBE0-D3(BJ)": 10.33, "r²SCAN-D4": 10.18, "B2GP-PLYP-D3(BJ)": 10.26, "CCSD(T)": 10.37}], "agreement": {"margin": 0.05, "all methods": {"on_each_member's_sign": {"agree": 3, "disagree": 0}, "on_each_pair's_order": {"agree": 3, "disagree": 0}}, "PBE0-D3(BJ) against ωB97M-V": {"on_each_member's_sign": {"agree": 3, "disagree": 0}, "on_each_pair's_order": {"agree": 3, "disagree": 0}, "mean_difference": 0.02, "mean_absolute_difference_as_percent_of_the_mean_size": 1.2, "mean_absolute_difference_in_changes_between_members_as_percent_of_their_mean_size": 23.3}, "r²SCAN-D4 against ωB97M-V": {"on_each_member's_sign": {"agree": 3, "disagree": 0}, "on_each_pair's_order": {"agree": 3, "disagree": 0}, "mean_difference": -0.0633, "mean_absolute_difference_as_percent_of_the_mean_size": 2.0, "mean_absolute_difference_in_changes_between_members_as_percent_of_their_mean_size": 33.7}, "B2GP-PLYP-D3(BJ) against ωB97M-V": {"on_each_member's_sign": {"agree": 3, "disagree": 0}, "on_each_pair's_order": {"agree": 3, "disagree": 0}, "mean_difference": -0.17, "mean_absolute_difference_as_percent_of_the_mean_size": 1.5, "mean_absolute_difference_in_changes_between_members_as_percent_of_their_mean_size": 7.4}, "CCSD(T) against ωB97M-V": {"on_each_member's_sign": {"agree": 3, "disagree": 0}, "on_each_pair's_order": {"agree": 3, "disagree": 0}, "mean_difference": -0.14, "mean_absolute_difference_as_percent_of_the_mean_size": 1.2, "mean_absolute_difference_in_changes_between_members_as_percent_of_their_mean_size": 3.1}}}, {"quantity": "the threshold at 0 K of dissociative attachment, with the electron on what remains, in eV", "methods_and_checks": ["A threshold is the least energy that an electron has to bring for the parts at rest, with no barrier or resonance calculated, and a negative one means that the step gives out energy. Single points in PySCF, in a triple-zeta basis with diffuse functions (quadruple zeta for CCSD(T)), on ωB97X-D3(BJ) structures, with a shared spin–orbit shift and, unless the value is vertical, zero-point energy. A member may never have been made. Each ion has the lowest form that any start reached. Other isomers weren't searched for, and may lie lower. Thresholds of attachment aren't checked against measurements."], "members": [{"member": "e⁻ + CClBr → CBr⁻ + Cl", "ωB97M-V": 1.97, "PBE0-D3(BJ)": 1.88, "r²SCAN-D4": 1.8, "B2GP-PLYP-D3(BJ)": 1.82, "CCSD(T)": 1.88}, {"member": "e⁻ + CClBrI → CBrI⁻ + Cl", "ωB97M-V": 1.02, "PBE0-D3(BJ)": 1.06, "r²SCAN-D4": 0.92, "B2GP-PLYP-D3(BJ)": 0.96, "CCSD(T)": 0.86}, {"member": "e⁻ + CClBrI2 → CBrI2⁻ + Cl", "ωB97M-V": 0.54, "PBE0-D3(BJ)": 0.47, "r²SCAN-D4": 0.28, "B2GP-PLYP-D3(BJ)": 0.46, "CCSD(T)": 0.36}], "agreement": {"margin": 0.05, "all methods": {"on_each_member's_sign": {"agree": 3, "disagree": 0}, "on_each_pair's_order": {"agree": 3, "disagree": 0}}, "PBE0-D3(BJ) against ωB97M-V": {"on_each_member's_sign": {"agree": 3, "disagree": 0}, "on_each_pair's_order": {"agree": 3, "disagree": 0}, "mean_difference": -0.04, "mean_absolute_difference_as_percent_of_the_mean_size": 5.7, "mean_absolute_difference_in_changes_between_members_as_percent_of_their_mean_size": 9.1}, "r²SCAN-D4 against ωB97M-V": {"on_each_member's_sign": {"agree": 3, "disagree": 0}, "on_each_pair's_order": {"agree": 3, "disagree": 0}, "mean_difference": -0.177, "mean_absolute_difference_as_percent_of_the_mean_size": 15.0, "mean_absolute_difference_in_changes_between_members_as_percent_of_their_mean_size": 11.2}, "B2GP-PLYP-D3(BJ) against ωB97M-V": {"on_each_member's_sign": {"agree": 3, "disagree": 0}, "on_each_pair's_order": {"agree": 3, "disagree": 0}, "mean_difference": -0.0967, "mean_absolute_difference_as_percent_of_the_mean_size": 8.2, "mean_absolute_difference_in_changes_between_members_as_percent_of_their_mean_size": 6.3}, "CCSD(T) against ωB97M-V": {"on_each_member's_sign": {"agree": 3, "disagree": 0}, "on_each_pair's_order": {"agree": 3, "disagree": 0}, "mean_difference": -0.143, "mean_absolute_difference_as_percent_of_the_mean_size": 12.2, "mean_absolute_difference_in_changes_between_members_as_percent_of_their_mean_size": 6.3}}}]}